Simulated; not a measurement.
{"formula": "Ba2LaAl2P4", "space_group": "C2/m", "property": "relaxed structure and formation energy", "method": {"name": "r²SCAN+rVV10", "program": "dft"}, "notes": ["A learned potential took the relaxation's first steps, and DFT finished it. No distortion of lower symmetry was looked for, except any that an order of spins or orbitals brings, so the crystal may be unstable against one.", "The hull is built from a list of measured and predicted phases of these elements, in the same method. Most of those were relaxed by a learned potential and then loosely by DFT, which in a few left the potential's cell as it was.", "The states at the Fermi level are averaged over about 0.1 eV.", "A label such as P1 counts that element's sites, in the structure's order.", "Our list of phases has no other structure of this formula, so none was compared."], "values": {"formation_energy_eV_per_atom": -1.185, "energy_above_hull_meV_per_atom": 73, "cohesive_energy_eV_per_atom": 4.56, "band_gap_eV": 0.0, "states_at_fermi_level_per_eV_per_atom": 0.39, "unenhanced_sommerfeld_coefficient_mJ_per_K2_per_mol_of_atoms": 0.93, "density_g_per_cm3": 4.28, "volume_Å3_per_atom": 25.52, "magnetic_order": "none", "dimensions_of_bonding": 3, "is_polar": false, "nearest_neighbours_Å": {"Al–P": 2.34, "La–P": 2.96, "Ba–P": 3.26}, "neighbours": {"Ba": "7 P at 3.26 to 3.53 Å", "La": "6 P (4 at 2.96 and 2 at 3.07 Å) [LaP₆ octahedron, angles 84 to 96°]", "Al": "4 P (1 at 2.34, 1 at 2.43 and 2 at 2.47 Å) [AlP₄ tetrahedron, angles 104 to 114°]", "P1": "3 Al (1 at 2.43 and 2 at 2.47 Å), 1 La at 3.07 Å and 3 Ba (2 at 3.36 and 1 at 3.53 Å)", "P2": "1 Al at 2.34 Å, 2 La at 2.96 Å and 4 Ba (2 at 3.26 and 2 at 3.41 Å)"}, "shortest_distances_of_other_pairs_Å": {"Al–Al": 3.04, "La–Al": 3.47, "Ba–Al": 3.74, "Ba–Ba": 3.79, "Ba–La": 3.95}, "lowest_mixture_of_other_formulas": [{"formula": "Ba3Al3P5", "space_group": "R-3c", "share_of_atoms": 0.407, "formation_energy_eV_per_atom": -1.121, "structure_is_from": "the Materials Project"}, {"formula": "Ba3Al2P4", "space_group": "Pnma", "share_of_atoms": 0.333, "formation_energy_eV_per_atom": -1.192, "structure_is_from": "the Materials Project"}, {"formula": "LaP", "space_group": "Fm-3m", "share_of_atoms": 0.222, "formation_energy_eV_per_atom": -1.819, "structure_is_from": "the Materials Project"}, {"formula": "Al", "share_of_atoms": 0.037}], "energy_above_that_mixture_meV_per_atom": 73}, "structure": {"cell": {"a": 15.54, "b": 4.15, "c": 7.604, "beta": 110.48}, "sites": [["Ba", "4i", 0.1283, 0, 0.5495], ["La", "2a", 0, 0, 0], ["Al", "4i", 0.3237, 0, 0.0168], ["P", "4i", 0.2109, 0, 0.1724], ["P", "4i", 0.4701, 0, 0.2496]], "relaxed_in": "r²SCAN+rVV10", "before_relaxation": {"source": "a calculated one from the Alexandria database", "space_group": "C2/m", "cell": {"a": 15.6, "b": 4.192, "c": 7.629, "beta": 110.12}, "sites": [["Ba", "4i", 0.1292, 0, 0.5528], ["La", "2a", 0, 0, 0], ["Al", "4i", 0.3249, 0, 0.0177], ["P", "4i", 0.2097, 0, 0.1698], ["P", "4i", 0.4713, 0, 0.2502]]}}, "notes_on_the_results": {"notes": ["Through its 7 P, Ba shares faces with 3 Ba and 1 La, edges with 4 Ba, 1 La and 3 Al, and corners with 6 La and 7 Al. Through its 6 P, La shares faces with 2 Ba, edges with 2 Ba, 2 La and 4 Al, and corners with 12 Ba and 2 Al. Through its 4 P, Al shares edges with 3 Ba, 2 La and 2 Al, and corners with 7 Ba, 1 La and 2 Al (Al–P–Al 114°).", "The formation energy is relative to bcc Ba, double hcp La, fcc Al and black P (measured enthalpies usually start from red P or else from white P, which lies higher).", "No moments survive from a start with parallel spins."], "on_the_method": {"known_error": "On compounds with a large volume per atom in our tests, it missed measured formation enthalpies by 0.06 eV per atom and volumes by 1.7% on average. Its competing phases and elements may have used any of our builds. Put on one zero, their energies agreed within 0.13 meV per atom in nine of ten, but about one magnetic run in fifty ended in another state."}}, "run_times": {"relaxation_and_ground_state": ["The learned potential PET-MAD, first guess at the structure, which DFT may not use (9 atoms): 14 s on 4 vCPUs (AMD EPYC).", "r²SCAN+rVV10 single point, 2 runs (9 atoms): 11 s (160 k-points, light settings) and 13 s (48 k-points, spin-polarised) on 4 vCPUs (AMD EPYC).", "r²SCAN+rVV10 single point, 2 runs (9 atoms): 6 s (432 k-points) and 9 s (160 k-points, spin-polarised, light settings) on 16 vCPUs (AMD EPYC).", "r²SCAN+rVV10 relaxation (9 atoms, 160 k-points, 6 steps): 15 s on 16 vCPUs (AMD EPYC).", "r²SCAN+rVV10 single point with band energies (9 atoms, 200 k-points, bands at 282 k-points): 14 s on 16 vCPUs (AMD EPYC).", "Together these used 14 vCPU-minutes."]}}